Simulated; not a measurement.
{"formula": "ZrNb(PO4)3", "space_group": "R3c", "property": "band gap under pressure", "method": {"name": "r²SCAN, from cells of slightly less and more volume with the shape and atoms relaxed, at 0 K", "program": "dft", "known_error": "In our tests of r²SCAN on nine mostly stiff crystals without moments, the gap's dE/d ln V was on average 1.0 eV from the measured one and its dE/dP 7 meV per GPa, though a soft crystal's error per GPa can be many times that."}, "notes": ["The remaining notes are on the crystal's structure and ground state.", "In a wide-gap oxide of Ti, V, Nb, Ta, Mo or W, the gap in r²SCAN is typically 0 to 15% below the measured edge of absorption, by our tests."], "caution": "Some of these results are doubtful; see the notes after them.", "structure": {"cell": {"a": 8.811, "c": 22.519}, "sites": [["Zr", "6a", 0, 0, -0.0022], ["Nb", "6a", 0, 0, 0.2159], ["P", "18b", 0.0584, 0.3805, 0.2749], ["O", "18b", 0.0201, 0.1954, 0.5537], ["O", "18b", 0.0463, 0.2002, 0.2653], ["O", "18b", 0.1418, 0.458, 0.6182], ["O", "18b", 0.1755, 0.4663, 0.3299]], "relaxed_in": "r²SCAN", "starting_structure": "a calculated one from the Materials Project"}, "values": {"gap_slope_with_pressure_meV_per_GPa": null, "gap_slope_with_log_volume_eV": null, "least_direct_gap_slope_with_log_volume_eV": null, "hydrostatic_bulk_modulus_GPa": 75.9}, "ground_state": {"method": "r²SCAN", "program": "dft", "energy_above_hull_meV_per_atom": 0, "band_gap_eV": 3.56, "magnetic_order": "none"}, "notes_on_the_results": {"notes": ["With 2% less and more volume (steps of 0.02 in ln V), and the shape and atoms relaxed, the pressure changes by +1.16 and −1.87 GPa, which is a bulk modulus of 75.9 GPa. Each 1% of volume changes a by −0.07% and c by 1.13%.", "The r²SCAN gap changes by +48 meV when squeezed and by −56 meV when stretched. Those make no single slope. The squeezed side alone gives a dE/d ln V of −2.38 eV and the stretched side −2.80, and neither counts as a result.", "The least direct gap changes by +47 meV when squeezed and by −55 meV when stretched. Those make no single slope. The squeezed side alone gives a dE/d ln V of −2.37 eV and the stretched side −2.77, and neither counts as a result."]}, "run_times": {"this_property": ["r²SCAN relaxation in a fixed cell, 7 runs (34 atoms, 108 k-points): from 18 s (2 steps) to 69 s (7 steps) on 16 vCPUs (AMD EPYC), summing to 4.8 min.", "r²SCAN single point with band energies, 3 runs (34 atoms, 25 k-points, bands at 25 k-points): 14 to 21 s each on 16 vCPUs (AMD EPYC), summing to 52 s.", "Together these used 90 vCPU-minutes."]}}